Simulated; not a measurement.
{"formula": "Sr3MnTiO7", "space_group": "I4mm", "property": "relaxed structure and formation energy", "method": {"name": "r²SCAN+U (U = 1.7 eV on Mn and 1.4 eV on Ti)", "program": "dft", "known_error": "On oxides and halides with a U in our tests, it missed measured formation enthalpies by 0.03 eV per atom and volumes by 1% on average. Its competing phases and elements may have used any of our builds. Put on one zero, their energies agreed within 0.13 meV per atom in nine of ten, but about one magnetic run in fifty ended in another state."}, "notes": ["A learned potential took the relaxation's first steps, and DFT finished it. No distortion of lower symmetry was looked for, except any that an order of spins or orbitals brings, so the crystal may be unstable against one.", "The hull is built from a list of measured and predicted phases of these elements, in the same method. Most of those were relaxed by a learned potential and then loosely by DFT, which in a few left the potential's cell as it was.", "The energies of the metals with a U, and of O₂, F₂ and Cl₂, each have a shift that is fitted to measured formation enthalpies.", "A label such as Sr1 counts that element's sites, in the structure's order.", "The formation energy is relative to fcc Sr (ferromagnetic in r²SCAN, unlike the real metal; the moments lower that metal by about 8 meV per Sr atom), Mn's fitted energy, Ti's fitted energy and O₂'s fitted energy.", "Our list of phases has no other structure of this formula, so none was compared.", "Its gap is called direct or indirect in the zone of the magnetic cell, which is twice as large as the crystal's primitive cell and folds its bands.", "In our tests on oxides, the gap in r²SCAN with a U missed measured ones by 0.5 eV on average, and was about as often too wide as too narrow.", "r²SCAN+U can choose the wrong magnetic order, or give one to a crystal that really has none."], "values": {"formation_energy_eV_per_atom": -3.03, "energy_above_hull_meV_per_atom": 11, "band_gap_eV": 0.92, "gap_is_direct": true, "least_direct_gap_eV": 0.92, "density_g_per_cm3": 5.28, "volume_Å3_per_atom": 12.51, "magnetic_order": "antiferromagnetic", "kind_of_order_is_decided_in_this_method": true, "net_moment_μB_per_formula_unit": 0.0, "dimensions_of_bonding": 3, "is_polar": true, "nearest_neighbours_Å": {"Mn–O": 1.9, "Ti–O": 1.93, "Sr–O": 2.49}, "neighbours": {"Sr1 and Sr3": "9 O at 2.49 to 2.73 Å", "Sr2": "12 O (4 at 2.69, 4 at 2.73 and 4 at 2.77 Å) [SrO₁₂ cuboctahedron]", "Mn": "6 O (1 at 1.90, 1 at 1.91 and 4 at 1.93 Å) [MnO₆ octahedron]", "Ti": "6 O (4 at 1.93, 1 at 1.96 and 1 at 2.01 Å) [TiO₆ octahedron]", "O1": "1 Mn at 1.90 Å and 5 Sr (1 at 2.49 and 4 at 2.73 Å)", "O2": "1 Mn at 1.91 Å, 1 Ti at 2.01 Å (Mn–O–Ti 180°) and 4 Sr at 2.73 Å", "O3": "1 Ti at 1.96 Å and 5 Sr (1 at 2.50 and 4 at 2.73 Å)", "O4": "2 Mn at 1.93 Å (178° apart) and 4 Sr (2 at 2.60 and 2 at 2.69 Å)", "O5": "2 Ti at 1.93 Å (179° apart) and 4 Sr (2 at 2.65 and 2 at 2.77 Å)"}, "shortest_distances_of_other_pairs_Å": {"Sr–Mn": 3.22, "Sr–Ti": 3.27, "Sr–Sr": 3.63, "Mn–Mn": 3.85, "Ti–Ti": 3.85, "Mn–Ti": 3.92}, "lowest_mixture_of_other_formulas": [{"formula": "Sr7Mn4O15", "space_group": "P2_1/c", "share_of_atoms": 0.542, "formation_energy_eV_per_atom": -2.709, "structure_is_from": "the Materials Project"}, {"formula": "Sr4Ti3O10", "space_group": "I4/mmm", "share_of_atoms": 0.354, "formation_energy_eV_per_atom": -3.425, "structure_is_from": "the Materials Project"}, {"formula": "SrTiO3", "space_group": "I4/mcm", "share_of_atoms": 0.104, "formation_energy_eV_per_atom": -3.459, "structure_is_from": "the Materials Project"}], "energy_above_that_mixture_meV_per_atom": 11}, "structure": {"cell": {"a": 3.854, "c": 20.213}, "sites": [["Sr", "2a", 0, 0, 0], ["Sr", "2a", 0, 0, 0.1797], ["Sr", "2a", 0, 0, 0.3682], ["Mn", "2a", 0, 0, 0.5853], ["Ti", "2a", 0, 0, 0.7792], ["O", "2a", 0, 0, 0.4912], ["O", "2a", 0, 0, 0.6799], ["O", "2a", 0, 0, 0.8763], ["O", "4b", 0, 0.5, 0.0865], ["O", "4b", 0, 0.5, 0.2782]], "relaxed_in": "r²SCAN+U (U = 1.7 eV on Mn and 1.4 eV on Ti)", "before_relaxation": {"source": "a calculated one, made by putting other elements into a structure from the Materials Project or the Crystallography Open Database and relaxing it with the learned potential PET-OMat", "space_group": "I4mm", "cell": {"a": 3.913, "c": 20.36}, "sites": [["Sr", "2a", 0, 0, 0], ["Sr", "2a", 0, 0, 0.1794], ["Sr", "2a", 0, 0, 0.3669], ["Mn", "2a", 0, 0, 0.5842], ["Ti", "2a", 0, 0, 0.7787], ["O", "2a", 0, 0, 0.4895], ["O", "2a", 0, 0, 0.6805], ["O", "2a", 0, 0, 0.8758], ["O", "4b", 0, 0.5, 0.0863], ["O", "4b", 0, 0.5, 0.2782]]}}, "notes_on_the_results": {"notes": ["Through its 9 O, Sr1 shares faces with 5 Sr and 4 Mn, edges with 4 Sr, and corners with 8 Sr and 1 Ti. Through its 12 O, Sr2 shares faces with 6 Sr, 4 Mn and 4 Ti, and corners with 12 Sr. Through its 9 O, Sr3 shares faces with 5 Sr and 4 Ti, edges with 4 Sr, and corners with 8 Sr and 1 Mn. Through its 6 O, Mn shares faces with 8 Sr, and corners with 1 Sr, 4 Mn (Mn–O–Mn 178°) and 1 Ti. Through its 6 O, Ti shares faces with 8 Sr, and corners with 1 Sr, 1 Mn and 4 Ti (Ti–O–Ti 179°).", "Occupations of the d shells' natural orbitals, out of 1 for each spin, with U = 1.7 eV on Mn and 1.4 eV on Ti: Mn, majority 0.99 × 3, 0.50, 0.44 and minority 0.33, 0.29, 0.16 × 2, 0.15; Ti, 0.29 × 2, 0.18 × 3 in both spins."]}, "run_times": {"relaxation_and_ground_state": ["r²SCAN+U single point, 12 runs: from 12 s (12 atoms, 243 k-points, light settings) to 52 s (24 atoms, 72 k-points, spin-polarised, light settings) on 4 vCPUs (AMD EPYC), summing to 4.0 min.", "r²SCAN+U single point, 7 runs (spin-polarised): from 18 s (24 atoms, 72 k-points, light settings) to 44 s (24 atoms, 100 k-points, light settings) on 16 vCPUs (AMD EPYC), summing to 3.2 min.", "r²SCAN+U search for the lowest filling of the orbitals (12 atoms, 25 k-points, spin-polarised, light settings): 12 s on 4 vCPUs (AMD EPYC).", "r²SCAN+U relaxation, 2 runs (spin-polarised): 21 s (12 atoms, 256 k-points, 7 steps) and 30 s (24 atoms, 64 k-points, 5 steps) on 16 vCPUs (AMD EPYC).", "r²SCAN+U single point with band energies, 2 runs (24 atoms, 128 k-points, spin-polarised): 30 s (bands at 8 k-points) and 65 s (bands at 99 k-points) on 16 vCPUs (AMD EPYC).", "Together these used 1.8 vCPU-hours."]}}